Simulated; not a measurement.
{"formula": "TiMnP", "space_group": "P-62m", "property": "magnetic ground state among collinear orders", "method": {"name": "r²SCAN", "program": "dft", "known_error": "On metals of V to Ni other than oxides and halides in our tests, it told rightly whether a magnet has a net moment or is an antiferromagnet in 82 of 96, made strong magnets' net moments 14% too large on average, and gave moments to 13 of 22 that have no magnetic order. Its competing phases and elements may have used any of our builds. Put on one zero, their energies agreed within 0.13 meV per atom in nine of ten, but about one magnetic run in fifty ended in another state."}, "notes": ["The moments are spins alone, and a site's is that within a sphere whose radius is about 0.4 of its atom's shortest bond.", "Moments that are too large can reverse the polarisation's sign, as they do in iron.", "In our tests r²SCAN made most magnetic metals' net moments too large, a few by over half. A weak moment can be several times too large, and even a large one may not be real."], "caution": "Some of these results are doubtful; see the notes after them.", "values": {"magnetic_order": "ferrimagnetic", "kind_of_order_is_decided_in_this_method": true, "net_moment_μB_per_formula_unit": 0.58, "magnetisation_T": 0.18, "site_moments_μB": {"Ti": [-0.1, -0.17], "Mn": [2.34, -2.4]}, "spin_polarisation_at_fermi_level_percent": -3, "list_of_orders": [{"order": "the ground state's order (spins opposed in 2/3 of the Mn–Mn pairs at 2.72 Å, none at 3.52 Å and 2/3 at 4.13 Å)", "energy_meV_per_magnetic_atom": -75}, {"order": "spins opposed in 2/3 of the Mn–Mn pairs at 2.72 Å, none at 3.52 Å and 1/3 at 4.13 Å", "energy_meV_per_magnetic_atom": -73}, {"order": "spins opposed in none of the Mn–Mn pairs at 2.72 Å, none at 3.52 Å and 2/3 at 4.13 Å", "energy_meV_per_magnetic_atom": -12.1}, {"order": "parallel spins", "energy_meV_per_magnetic_atom": 0}]}, "structure": {"cell": {"a": 6.261, "c": 3.424}, "sites": [["Ti", "3f", 0.411, 0, 0], ["Mn", "3g", 0.7501, 0, 0.5], ["P", "1a", 0, 0, 0], ["P", "2d", "1/3", "2/3", 0.5]], "relaxed_in": "r²SCAN", "starting_structure": "a calculated one from the Materials Project"}, "ground_state": {"method": "r²SCAN", "program": "dft", "energy_above_hull_meV_per_atom": 34}, "notes_on_the_results": {"notes": ["By their coarse meshes of k-points, the list's energies can be several meV off.", "The polarisation is averaged over about 0.1 eV, and is negative since it favours the minority spin.", "The crystal lies 34 meV per atom above another structure of this formula, one built by analogy with a form of TiVP, in space group Pnma.", "Spins are opposed in 2/3 of the Mn–Mn pairs at 2.71 Å and in none at 3.42 Å.", "This is the lowest state found from 11 collinear starts. The list's distances and energies, per Mn, are from rougher runs with fewer k-points, on the structure relaxed from parallel spins. With the two compared states relaxed and with the full k-points, this state lies 95 meV per Mn below parallel spins. The list leaves out further states, from +15.6 up.", "By our own fit to the orders' energies, the couplings compete. So a non-collinear order, which this search leaves out, is likely to be lower.", "In its magnetic order, a distortion shifts atoms by up to 0.01 Å, which is averaged out in the structure that is given."]}}